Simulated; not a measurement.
{"formula": "Sr2GeSe4", "space_group": "Ama2", "property": "Bader charges", "method": {"name": "r²SCAN+rVV10, with Bader's analysis of the density", "program": "our DFT code", "known_error": "In our tests on over 100 crystals, our DFT code's and VASP's mean charges of an element differed by 0.01 e in the median, and by about 0.3 e at most, in perchlorates, where our DFT code's match a calculation with all the electrons."}, "notes": ["Sites are numbered by element in the order of the structure's list, and are given only where an element's atoms differ by 0.05 e or more.", "A Bader charge is not an oxidation state: in a salt it's usually smaller, and in an alloy it also counts how the atoms share the space.", "Our own script averages the atoms' charges, and gives any maximum of the density on a bond between two like atoms of a non-metal or metalloid to those atoms.", "The remaining notes are on the crystal's structure and ground state.", "The gap in r²SCAN+rVV10 is typically 20 to 30% too narrow, by our tests."], "values": {"mean_charges_e": {"Sr": 1.53, "Ge": 1.01, "Se": -1.02}, "charges_of_unlike_sites_e": {"Se1": -1.01, "Se2": -1.06, "Se3": -1.0}, "mean_basin_volumes_Å3": {"Sr": 20.0, "Ge": 15.1, "Se": 36.4}}, "structure": {"cell": {"a": 10.277, "b": 10.537, "c": 7.426}, "sites": [["Sr", "4a", 0, 0, 0], ["Sr", "4b", 0.25, 0.1921, 0.4456], ["Ge", "4b", 0.25, 0.2749, 0.9635], ["Se", "4b", 0.25, 0.0763, 0.8119], ["Se", "4b", 0.25, 0.4312, 0.7342], ["Se", "8c", 0.0605, 0.2828, 0.1435]], "relaxed_in": "r²SCAN+rVV10", "starting_structure": "a measured one from the Crystallography Open Database"}, "ground_state": {"method": "r²SCAN+rVV10", "program": "our DFT code", "energy_above_hull_meV_per_atom": 0, "magnetic_order": "none"}, "run_times": {"this_property": ["Our DFT code, r²SCAN+rVV10 single point with Bader charges (14 atoms, 96 k-points): 51 s on 4 vCPUs (AMD EPYC)."]}}